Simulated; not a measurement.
{"material": "amorphous Zn₆₁Sn₃₉ oxide", "nominal_atomic_percent": {"O": 58.16, "Sn": 16.32, "Zn": 25.52}, "how_its_cells_were_made": "The learned potential PET-MAD-S 1.6 cooled 6 melts of about 98 atoms (starting temperature 3100 to 3700 K) at 68 to 81 K/ps, with its pressure corrected to DFT's, to 45% of their starting temperature, and then to 300 K in a few ps. VASP, in r²SCAN+rVV10 without spin, then relaxed each glass's atoms and volume at 0 K. Springs kept the hot anions from pairing. So fast a quench leaves more disorder than a real glass has, and the composition may really crystallise or unmix.", "cells": 6, "density": {"method": "The volume that VASP's r²SCAN+rVV10 gave after the learned potential's quench.", "known_error": "It was 4% from the measured density (root mean square) in 45 oxide glasses and dense films.", "g_per_cm3": 6.14}, "thermal_conductivity": {"method": "Calculated by the harmonic theory of Allen and Feldman, in r²SCAN+rVV10 without spin, by our plane-wave PAW DFT code. That relaxed each cell's atoms again at its volume, to 0.003 eV/Å, and found its force constants by perturbation theory, at 500 eV and Γ. They were interpolated to 4×4×4 wavevectors, with the long-ranged forces of the Born charges. A mode's diffusivity sums its couplings to the others by the heat flux, and we gave that sum's delta function a Gaussian's standard deviation of 0.98 to 1 meV, which is four spacings of the lower half of the modes. The modes have Bose–Einstein statistics, and the structure is frozen at every temperature. Anharmonicity, the long free paths of sound waves, any electrons' heat and a film's interfaces are left out.", "known_error": "It usually reads low, and it failed its check on films. For about 55 bulk oxide glasses at room temperature, it gave a median 0.8 of the measured value, and 0.65 to 1.1 for eight in ten. About a quarter of those were measured as diffusivities, which we multiplied by our own heat capacities. For 19 oxide and nitride films the median was 0.8 too, but that range was 0.5 to 1.6, and it predicted the changes between one laboratory's films no better than assuming none. In–Zn and In–Ga–Zn oxides read 0.45 to 0.75, and no oxide of Hf or Zr could be checked. Other temperatures are nearly unchecked, and the cold values can be much lower still, as Si₃N₄'s was at 100 K.", "numerical_tests": "In tests on three to fourteen oxide cells each, other k-points, a higher cutoff or HSE06 moved the value at 300 K by under 2%. Twice the atoms moved Al₂O₃'s by 2%, and SiO₂'s by −1 ± 8%. VASP's force constants, with our own sum, agreed within 3% in two cells.", "cautions": ["Some of these results are doubtful; see the notes after them."], "at_300_k_w_per_m_k": 0.813, "its_standard_error_over_the_cells": 0.02, "by_cell_at_300_k_w_per_m_k": {"1": 0.814, "2": 0.819, "3": 0.748, "4": 0.824, "5": 0.869, "6": 0.802}, "thermal_diffusivity_at_300_k_mm2_per_s": 0.307, "by_temperature_w_per_m_k": {"100 K": 0.461, "150 K": 0.604, "200 K": 0.701, "250 K": 0.767, "300 K": 0.813, "400 K": 0.868, "500 K": 0.898, "600 K": 0.915}, "notes_on_the_results": {"cautions": ["In cell 3, the Bragg reflections are near or over our limit for a glass, so there may be some crystalline order.", "In cell 4, some interpolated modes away from Γ are imaginary, and are left out."]}}, "minimum_thermal_conductivity": {"method": "Cahill and Pohl's formula, for comparison, with the speeds of sound from Voigt's averages of VASP's r²SCAN+rVV10 elastic constants. For those a learned potential proposed how the ions follow a strain.", "known_error": "For about 75 oxides and nitrides, the value at 300 K was a median 1.0 times the measured one, and 0.7 to 1.6 for eight in ten. Such cells' Young's moduli average about a fifth under the measured ones, so the speeds are probably a tenth low.", "longitudinal_and_transverse_speeds_km_per_s": [5.23, 2.61], "at_300_k_w_per_m_k": 0.97, "at_high_temperature_w_per_m_k": 1.1}, "thermodynamics": {"method": "Our harmonic sums over the same r²SCAN+rVV10 modes of our DFT code, at constant volume.", "known_error": "They weren't checked against measurements. They leave out anharmonicity, expansion, the glass transition and the configurational entropy.", "heat_capacity_j_per_g_k": {"100 K": 0.195, "150 K": 0.281, "200 K": 0.347, "250 K": 0.395, "300 K": 0.43, "400 K": 0.474, "500 K": 0.498, "600 K": 0.513}, "vibrational_entropy_at_300_k_j_per_k_and_mole_of_atoms": 21.8, "zero_point_energy_mev_per_atom": 62.6}, "vibrations": {"method": "Our sums over the same harmonic r²SCAN+rVV10 modes and Allen–Feldman diffusivities of our DFT code, with the cells pooled. A participation ratio is 1 where all atoms share a mode's energy equally.", "known_error": "They weren't checked against measurements. In four cells of various glasses, VASP's wavenumbers agreed within about 5 cm⁻¹ (root mean square). So small a cell describes the lowest band poorly, and overstates a localised mode's participation ratio.", "columns": ["per cent of the modes", "their mean diffusivity in mm²/s", "per cent of the conductivity at 300 K", "their mean participation ratio at Γ", "per cent of the infrared intensity at Γ, by the Born charges of every cell"], "by_wavenumber_per_cm": {"0 to 50": [1.7, 0.87, 6.0, 0.15, 0.2], "50 to 100": [9.3, 0.446, 17.1, 0.29, 1.2], "100 to 150": [12.6, 0.386, 19.6, 0.33, 2.3], "150 to 200": [10.0, 0.377, 14.8, 0.38, 3.8], "200 to 250": [8.9, 0.319, 10.8, 0.38, 6.1], "250 to 300": [7.6, 0.222, 6.1, 0.37, 5.6], "300 to 350": [6.0, 0.184, 3.8, 0.27, 11.7], "350 to 400": [5.9, 0.195, 3.7, 0.23, 14.3], "400 to 450": [5.9, 0.223, 3.9, 0.24, 14.1], "450 to 500": [6.6, 0.24, 4.3, 0.27, 12.8], "500 to 550": [6.5, 0.231, 3.8, 0.25, 8.7], "550 to 600": [5.6, 0.212, 2.7, 0.22, 7.3], "600 to 650": [5.2, 0.193, 2.1, 0.19, 5.3], "650 to 700": [4.6, 0.138, 1.2, 0.14, 3.7], "700 to 750": [2.7, 0.066, 0.3, 0.07, 2.1], "750 to 800": [0.9, 0.015, 0.0, 0.03, 0.6], "800 to 850": [0.1, 0.007, 0.0, 0.02, 0.1]}}, "dielectric_response": {"method": "Perturbation theory in r²SCAN+rVV10 by our DFT code, on a shifted 2×2×2 mesh, with the ions' part from the harmonic modes at Γ. One soft mode can dominate that part in a cell, so these are medians over every cell.", "known_error": "These weren't themselves checked against measurements. In 356 oxide cells both constants were a median 2% above those of a method in VASP, whose static constant erred by about 25% against measured oxides. That one was 1.6 to 1.8 times too high for five of nine films with much La or Zr, and only 0.4 to 0.6 of the four highest measured constants, those of Nb₂O₅, SrTa₂O₆, LaLuO₃ and a bismuth borate.", "electronic_dielectric_constant": 4.29, "static_dielectric_constant": 14.6, "mean_born_charges_e": {"O": -2.07, "Sn": 3.97, "Zn": 2.17}}, "run_times": ["r²SCAN+rVV10 relaxation, perturbation theory with a field and Allen–Feldman sums in our DFT code, 6 runs (98 atoms): 495 to 689 s each on 16 vCPUs (AMD EPYC)."]}